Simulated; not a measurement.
{"property": "hyperfine couplings of a paramagnetic defect, as ESR and ENDOR would see them", "host": "monoclinic HfO₂", "formula": "HfO2", "defect": "Tc on a site of Hf", "symbol": "Tc_Hf", "charge": -1, "spin_S": "1", "method": "Every coupling is calculated by DFT, and not measured, in the plane-wave PAW program VASP 6.6.1 (a patched build), with the tensors as in Szász, Hornos, Marsman and Gali (Phys. Rev. B 88, 075202). Each is under its method's name: the screened hybrid HSE06; DD-PBE0, an unscreened hybrid with a share of 1/ε∞ = 0.22 of exact exchange (with ε∞ from r²SCAN in our DFT code); the meta-GGA r²SCAN; or the GGA PBEsol. With less exact exchange a trapped carrier tends to spread further. The cell has 144 sites, on r²SCAN's lattice from our DFT code, with the Γ point alone, a cutoff of 400 eV and the PAW files Hf_sv, O and Tc_sv_GW. The starting structure and the spin came from an earlier search over sites, shapes and spins, in r²SCAN and HSE06 in our DFT code. HSE06 relaxed it at that spin, aiming at forces under 0.05 eV/Å. Each method was then made self-consistent at that one structure and spin, from HSE06's orbitals. The contact term includes VASP's perturbative term for the core's polarisation at O and Tc, which VASP finds with a GGA's potential in every method. It leaves out the frozen core's polarisation at Hf. No quadrupole coupling is given for Hf, as the field gradient there depends too much on the PAW file or on spin–orbit coupling. No zero-field splitting is given, since this method can't give one for spins on heavier atoms or on separate anions. The calculation is scalar-relativistic, with no spin–orbit coupling, and so has no g shift and no orbital term. It has no vibrations either. Nuclear spins, moments and abundances are from EasySpin's table, after Stone (IAEA INDC(NDS)-0658 and 0650).", "lab_check": "For transition-metal guests' own nuclei, the method missed its check against 28 measured couplings: HSE06's median error in a coupling's size was 39%, with 8 within 30%. DD-PBE0's was 39%, r²SCAN's 51% and PBEsol's 48%. Even the 16 d³ and d⁵ ions of V to Fe, which have little orbital moment, were all too small in size in HSE06, by 30 to 57%. The 5 d⁷ and d⁸ ions of Co, Ni and Cu, whose orbital term is left out, were all too large, by 15 to 216%. For nuclei other than transition-metal guests' own, the method passed its check against 73 measured couplings of 45 centres: HSE06's median error in a coupling's size was 7%, with 65 within 30%. DD-PBE0's was 7%, r²SCAN's 10% and PBEsol's 19%. HSE06's median error in 16 measured quadrupole couplings' sizes was 8%, and 58 of 71 centres had the point group of their source's model. Signs weren't checked, and many of the measured values were read from abstracts or from others' tables. Another 8 measured centres have no finished calculation.", "known_error": "In tests in HSE06 on a few centres, the largest coupling of the atom with the most spin changed by up to 7% in a cell twice as large (5 centres, in SiC, AlN, Si₃N₄ and HfO₂), by up to 3% with a higher cutoff and finer grids (9 centres), and by under 1% when relaxed further (10). In the first two of those tests, weaker couplings changed by up to 11% and 6%. All of those were at the Γ point. For five more centres in smaller cells of InGaZnO₄, In₂O₃ and ZnO, three of them at a mean-value point, the higher cutoff and finer grids changed none by over 4%. In narrower gaps the spin reaches further, and the errors are larger: for Se⁺ in Si, in PBEsol, 512 sites on a mesh changed the nearest Si's coupling by about 20%, and a weaker one by over a factor of two. Each PAW file was tested on a few small radicals or free ions, against all-electron X2C in PySCF in the same functional, with the coupling's operator by our own code. Each isotope below has VASP's error in a for the worst test with s-like spin, and for the worst with pure p or d spin, whose a comes from polarisation alone, where there was such a test. Those errors are percentages of the all-electron HSE06 value, and a positive one lies on the side away from zero. With p or d spin, much of r²SCAN's and PBEsol's difference from HSE06 in a is this error in the core's treatment, so b and the atoms' spins compare the functionals more fairly. The field gradients weren't tested in that way. Quadrupole couplings of B, Zn, Ga, Ge and In may be somewhat off. Searching 47 defects again, with three times the random moves, found a state that was over 0.1 eV lower at 5 of their 154 stable charges (3%), all in oxides.", "definitions": "Couplings are for H = S·A·I, with the state's whole spin S, and include the sign of the isotope's magnetic moment. The isotropic part a is the contact term. The axial part b is half of the dipolar principal value of largest size, so an axial tensor has a + 2b along its axis and a − b across it. At g = 2, 28.0 MHz splits a line by 1 mT. Vzz is the electric field gradient's principal value of largest size, and η is |Vxx − Vyy|/|Vzz|. In the methods other than HSE06, b and Vzz are from the principal values whose axes lie nearest to HSE06's. An atom's spin is the net spin, in electrons, of all the space that is nearer to it than to any other atom, so a vacancy's is shared among its neighbours. The parts by angular momentum are those within its PAW sphere, which misses much of a diffuse orbital and can take in some of a neighbour's. Places are in Å from the defect's middle. They and the axes are in the Cartesian frame of the primitive cell below. A small v is a vacancy.", "notes": ["Spin lies in the d shell of Tc. Except in high-spin d⁵ and octahedral d³, the missing orbital term can change its couplings by up to a factor of three, or even their sign."], "structure_in_HSE06": {"in_words": "One Tc lies on a 7-fold site of Hf, with 6 O at 2.00 to 2.23 Å.", "atoms_as_element_x_y_z_spin": ["Tc 0.00 0.00 0.00 1.70", "O -0.69 -0.73 -1.73 0.06", "O -1.72 1.05 -0.13 0.04", "O -1.09 -1.53 0.91 0.04", "O 1.13 1.50 -1.04 0.02", "O 0.72 1.35 1.61 0.04", "O 1.68 -1.20 -0.83 0.03", "O 1.32 -1.24 1.95 0.04"]}, "spin_on_all_atoms_by_element": {"HSE06": {"Hf": 0.02, "O": 0.28, "Tc": 1.7}, "DD-PBE0": {"Hf": 0.02, "O": 0.29, "Tc": 1.69}, "r²SCAN": {"Hf": 0.02, "O": 0.31, "Tc": 1.67}, "PBEsol": {"Hf": 0.03, "O": 0.35, "Tc": 1.61}}, "isotopes": {"⁹⁹Tc": {"I": "9/2", "γ/2π_MHz/T": 9.629, "Q_barn": -0.129, "natural_abundance_percent": 0.0, "tests_on_radicals": {"with pure d spin": {"all_electron_a_in_HSE06_MHz": -621, "VASP's_error_percent": {"HSE06": 1, "r²SCAN": 2, "PBEsol": 0}}}}, "¹⁷O": {"I": "5/2", "γ/2π_MHz/T": -5.774, "Q_barn": -0.0256, "natural_abundance_percent": 0.038, "tests_on_radicals": {"with s-like spin": {"all_electron_a_in_HSE06_MHz": -275, "VASP's_error_percent": {"HSE06": 3, "r²SCAN": 15, "PBEsol": 6}}, "with pure p spin": {"all_electron_a_in_HSE06_MHz": -58.8, "VASP's_error_percent": {"HSE06": 5, "r²SCAN": 69, "PBEsol": 19}}, "VASP's_error_in_b_in_HSE06_percent": 2}}, "¹⁷⁷Hf": {"I": "7/2", "γ/2π_MHz/T": 1.728, "Q_barn": 3.37, "natural_abundance_percent": 18.6, "tests_on_radicals": {"with pure d spin": "none", "with s-like spin": {"all_electron_a_in_HSE06_MHz": 511, "VASP's_error_percent": {"HSE06": 10, "r²SCAN": 10, "PBEsol": 12}}, "VASP's_error_in_b_in_HSE06_percent": -7}}}, "about_the_shells": "No symmetry was imposed on the runs. The approximate point group has those of the crystal's operations that keep the nearby atoms within 0.07 Å (0.2 Å in a flexible network, if its bonds match), and the main spins and their couplings within 15%, in HSE06 or on a mesh if one was run. Spins and tensors are averaged over it, since the supercell and its k-point often have less symmetry than the defect. Where they split like nuclei by more than that, the group found is too low. A shell is the nuclei of one element that lie about as far from the defect's middle and whose principal values match within about 5% of the largest, by symmetry or by chance. Its values are their mean, and its place, neighbours and axis are those of one of them. Only the defect's own atoms, those with the most spin and the most strongly coupled are given, and none that lies nearly as close to the defect's image in the next cell. The values are for one frozen structure, whose spin can be gathered on fewer atoms than ESR finds. A real centre that hops or tunnels between like distortions shows their average, and one on another of the host's sites may differ.", "approximate_point_group": "C1", "shells": [{"nucleus": "⁹⁹Tc", "count": 1, "role": "the defect's own and the one with the most spin in HSE06", "place_Å": "0.00 0.00 0.00", "neighbours": "6 O at 2.00 to 2.23 Å", "spin_on_each_atom": {"HSE06": 1.697, "DD-PBE0": 1.69, "r²SCAN": 1.672, "PBEsol": 1.613}, "spin_in_its_sphere_in_HSE06": {"s": 0.007, "p": 0.005, "d": 1.573, "f": 0.001}, "isotropic_a_MHz": {"HSE06": -353, "DD-PBE0": -356, "r²SCAN": -358, "PBEsol": -232}, "core's_part_of_a_in_HSE06_MHz": -78.3, "axial_b_MHz": {"HSE06": 77.1, "DD-PBE0": 76.7, "r²SCAN": 69.9, "PBEsol": 73.6}, "principal_values_in_HSE06_MHz": [-474, -385, -199], "axis_of_b_in_HSE06": "-0.05 -0.01 1.00", "quadrupole_coupling_eQVzz/h_MHz": {"HSE06": -56.4, "DD-PBE0": -56.0, "r²SCAN": -54.1, "PBEsol": -50.6}, "η_in_HSE06": 0.43}, {"nucleus": "¹⁷O", "count": 1, "place_Å": "1.32 -1.24 1.95", "from_the_nearest_atom_with_the_most_spin_Å": 2.66, "neighbours": "3 Hf at 2.08 to 2.13 Å", "spin_on_each_atom": {"HSE06": 0.044, "DD-PBE0": 0.045, "r²SCAN": 0.046, "PBEsol": 0.053}, "spin_in_its_sphere_in_HSE06": {"s": 0.003, "p": 0.027}, "isotropic_a_MHz": {"HSE06": -14.4, "DD-PBE0": -14.4, "r²SCAN": -16.1, "PBEsol": -14.8}, "core's_part_of_a_in_HSE06_MHz": 2.17, "axial_b_MHz": {"HSE06": -2.98, "DD-PBE0": -3.01, "r²SCAN": -3.21, "PBEsol": -3.34}, "principal_values_in_HSE06_MHz": [-20.4, -11.7, -11.2], "axis_of_b_in_HSE06": "0.49 -0.52 0.71", "quadrupole_coupling_eQVzz/h_MHz": {"HSE06": 1.61, "DD-PBE0": 1.57, "r²SCAN": 1.48, "PBEsol": 1.2}, "η_in_HSE06": 0.47}, {"nucleus": "¹⁷O", "count": 1, "place_Å": "1.68 -1.20 -0.83", "from_the_nearest_atom_with_the_most_spin_Å": 2.23, "neighbours": "3 Hf at 2.12 to 2.23 Å and 1 Tc at 2.23 Å", "spin_on_each_atom": {"HSE06": 0.028, "DD-PBE0": 0.028, "r²SCAN": 0.028, "PBEsol": 0.033}, "spin_in_its_sphere_in_HSE06": {"s": 0.001, "p": 0.011}, "isotropic_a_MHz": {"HSE06": -6.53, "DD-PBE0": -6.57, "r²SCAN": -7.95, "PBEsol": -6.54}, "core's_part_of_a_in_HSE06_MHz": 0.95, "axial_b_MHz": {"HSE06": -1.91, "DD-PBE0": -1.92, "r²SCAN": -2.07, "PBEsol": -2.05}, "principal_values_in_HSE06_MHz": [-10.4, -5.13, -4.12], "axis_of_b_in_HSE06": "0.80 -0.54 0.26", "quadrupole_coupling_eQVzz/h_MHz": {"HSE06": -1.32, "DD-PBE0": -1.36, "r²SCAN": -1.47, "PBEsol": -1.64}, "η_in_HSE06": 0.76}, {"nucleus": "¹⁷⁷Hf", "count": 1, "place_Å": "-2.42 0.38 -1.99", "from_the_nearest_atom_with_the_most_spin_Å": 3.15, "neighbours": "7 O at 2.04 to 2.24 Å", "spin_on_each_atom": {"HSE06": 0.001, "DD-PBE0": 0.002, "r²SCAN": 0.002, "PBEsol": 0.003}, "isotropic_a_MHz": {"HSE06": 9.74, "DD-PBE0": 9.96, "r²SCAN": 10.5, "PBEsol": 13.0}, "axial_b_MHz": {"HSE06": -0.26, "DD-PBE0": -0.27, "r²SCAN": -0.27, "PBEsol": -0.32}, "principal_values_in_HSE06_MHz": [10.3, 9.74, 9.21]}, {"nucleus": "¹⁷O", "count": 1, "place_Å": "-0.69 -0.73 -1.73", "from_the_nearest_atom_with_the_most_spin_Å": 2.0, "neighbours": "1 Tc at 2.00 Å and 2 Hf at 2.04 to 2.07 Å", "spin_on_each_atom": {"HSE06": 0.064, "DD-PBE0": 0.065, "r²SCAN": 0.072, "PBEsol": 0.077}, "spin_in_its_sphere_in_HSE06": {"p": 0.028}, "isotropic_a_MHz": {"HSE06": -1.2, "DD-PBE0": -1.21, "r²SCAN": -4.67, "PBEsol": -0.8}, "core's_part_of_a_in_HSE06_MHz": 2.65, "axial_b_MHz": {"HSE06": -3.35, "DD-PBE0": -3.36, "r²SCAN": -3.23, "PBEsol": -3.48}, "principal_values_in_HSE06_MHz": [-7.91, 4.98, -0.68], "quadrupole_coupling_eQVzz/h_MHz": {"HSE06": -2.34, "DD-PBE0": -2.33, "r²SCAN": -2.34, "PBEsol": -2.37}, "η_in_HSE06": 0.66}, {"nucleus": "¹⁷⁷Hf", "count": 1, "place_Å": "0.51 -2.24 -2.42", "from_the_nearest_atom_with_the_most_spin_Å": 3.33, "neighbours": "7 O at 2.04 to 2.24 Å", "spin_on_each_atom": {"HSE06": 0.004, "DD-PBE0": 0.004, "r²SCAN": 0.004, "PBEsol": 0.005}, "spin_in_its_sphere_in_HSE06": {"d": 0.004}, "isotropic_a_MHz": {"HSE06": 5.71, "DD-PBE0": 5.85, "r²SCAN": 6.26, "PBEsol": 7.58}, "axial_b_MHz": {"HSE06": 0.32, "DD-PBE0": 0.32, "r²SCAN": 0.32, "PBEsol": 0.41}, "principal_values_in_HSE06_MHz": [6.34, 5.53, 5.27], "axis_of_b_in_HSE06": "-0.41 0.79 0.45"}, {"nucleus": "¹⁷⁷Hf", "count": 1, "place_Å": "2.25 2.47 0.63", "from_the_nearest_atom_with_the_most_spin_Å": 3.39, "neighbours": "7 O at 2.04 to 2.25 Å", "spin_on_each_atom": {"HSE06": 0.001, "DD-PBE0": 0.001, "r²SCAN": 0.001, "PBEsol": 0.002}, "spin_in_its_sphere_in_HSE06": {"d": 0.001}, "isotropic_a_MHz": {"HSE06": 5.38, "DD-PBE0": 5.52, "r²SCAN": 5.84, "PBEsol": 7.06}, "axial_b_MHz": {"HSE06": 0.26, "DD-PBE0": 0.27, "r²SCAN": 0.27, "PBEsol": 0.35}, "principal_values_in_HSE06_MHz": [5.9, 5.21, 5.02], "axis_of_b_in_HSE06": "0.78 0.53 0.33"}, {"nucleus": "¹⁷O", "count": 1, "place_Å": "-1.09 -1.53 0.91", "from_the_nearest_atom_with_the_most_spin_Å": 2.09, "neighbours": "2 Hf at 2.03 to 2.10 Å and 1 Tc at 2.09 Å", "spin_on_each_atom": {"HSE06": 0.039, "DD-PBE0": 0.04, "r²SCAN": 0.042, "PBEsol": 0.049}, "spin_in_its_sphere_in_HSE06": {"s": -0.001, "p": 0.012}, "isotropic_a_MHz": {"HSE06": 2.33, "DD-PBE0": 2.23, "r²SCAN": -0.42, "PBEsol": 2.27}, "core's_part_of_a_in_HSE06_MHz": 1.21, "axial_b_MHz": {"HSE06": -2.55, "DD-PBE0": -2.58, "r²SCAN": -2.6, "PBEsol": -2.86}, "principal_values_in_HSE06_MHz": [5.89, 3.85, -2.76], "axis_of_b_in_HSE06": "-0.13 0.53 0.84", "quadrupole_coupling_eQVzz/h_MHz": {"HSE06": -2.94, "DD-PBE0": -2.92, "r²SCAN": -2.83, "PBEsol": -2.9}, "η_in_HSE06": 0.42}], "agreement_between_methods": {"about": "Each is against HSE06. The overlap is 1 − Σ|s − s′|/Σ(|s| + |s′|) over all atoms, and is 1 where their spins are the same. The counts and the mean are over the shells above that have a principal value of 5 MHz or more in HSE06, and the mean is of the changes' sizes, in the principal value whose axis lies nearest to that of HSE06's largest. DD-PBE0 has nearly HSE06's share of exact exchange in this host, so their agreement is little test.", "DD-PBE0": {"overlap_of_the_atoms'_spins": 1.0, "shells_with_the_same_sign_of_a": "8 of 8", "same_strongest_shell": true, "mean_change_in_the_largest_principal_value_percent": 1}, "r²SCAN": {"overlap_of_the_atoms'_spins": 0.99, "shells_with_the_same_sign_of_a": "7 of 8", "same_strongest_shell": true, "mean_change_in_the_largest_principal_value_percent": 18}, "PBEsol": {"overlap_of_the_atoms'_spins": 0.96, "shells_with_the_same_sign_of_a": "8 of 8", "same_strongest_shell": true, "mean_change_in_the_largest_principal_value_percent": 17}}, "host_crystal": {"space_group": "P2_1/c", "primitive_cell_Å": ["5.1136 0.0000 -0.0068", "0.0000 5.1816 0.0000", "-0.8647 0.0000 5.2237"], "supercell_matrix": [[-1, 2, -1], [1, 2, 1], [2, -1, -1]], "nearest_image_Å": 12.4}, "run_times": ["a rough start in PBEsol or PBEsol+U, an HSE06 relaxation, and the couplings in HSE06 and then in the three other methods, in VASP (144 atoms): 9,323 s on 16 vCPUs (AMD EPYC)."]}